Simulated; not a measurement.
{"formula": "Na3Am2(BO3)3", "space_group": "Amm2", "property": "band gap", "method": {"name": "HSE06, without phonons or spin–orbit coupling", "program": "our DFT code", "known_error": "We have no test on such magnets, and in our tests on four magnetic dioxides of actinides HSE06 missed the measured gap by 0.3 eV on average."}, "notes": ["With americium this gap may depend on the code: in our one test, of its diiodide, VASP's was 0.4 eV narrower than our DFT code's.", "HSE06 with spin–orbit coupling isn't set up here for magnets.", "Spin–orbit coupling, which is left out, splits a partly filled f shell, and may change this gap markedly.", "Coordinates of k are in the reciprocal axes of the conventional cell.", "The remaining notes are on the crystal's structure and ground state.", "Nearly all the compounds of Am from which the hull is built are copies of like elements' compounds, so a missing competing phase is likelier than usual.", "A partly filled 5f shell has several states in r²SCAN, and a calculation can end in one that is up to 0.1 eV per atom above the lowest, with another gap and another ranking of the magnetic orders. In our tests against measurement, r²SCAN bound trivalent americium too weakly, by about 0.8 eV for each Am atom, and tetravalent by 0.4. So it can make americium divalent where it really isn't.", "The ground state's moments on americium are the spins alone, without the orbital moments that spin–orbit coupling brings. In trivalent americium, the usual kind, the orbital moment cancels the spin, so americium may really have no moment.", "r²SCAN puts the filled 5f levels of americium too high and the empty ones too low, so the real gap may be much wider than r²SCAN's, as it was by 1.5 to 2 eV in our tests of three dioxides.", "The ground state's two gaps alone don't show whether spin–orbit coupling has inverted the bands.", "r²SCAN can choose the wrong magnetic order, or give one to a crystal that really has none."], "structure": {"cell": {"a": 5.081, "b": 11.242, "c": 7.08}, "sites": [["Na", "2a", 0, 0, 0], ["Na", "2a", 0, 0, 0.4215], ["Na", "2b", 0.5, 0, 0.6747], ["Am", "4e", 0.5, 0.2147, 0.3065], ["B", "2b", 0.5, 0, 0.0855], ["B", "4d", 0, 0.2186, 0.6288], ["O", "2b", 0.5, 0, 0.2811], ["O", "4d", 0, 0.1708, 0.2107], ["O", "4e", 0.5, 0.1052, 0.9887], ["O", "8f", 0.2361, 0.1614, 0.595]], "relaxed_in": "r²SCAN", "starting_structure": "a guess, made by putting other elements into another crystal's structure, with its cell estimated from like compounds, by learned potentials and a fit to DFT's volumes"}, "values": {"band_gap_eV": 3.13, "gap_type": "direct", "valence_top_at": "zone-boundary point k = (0.5, 0.5, 0.5)", "conduction_bottom_at": "zone-boundary point k = (0.5, 0.5, 0.5)", "least_direct_gap_eV": 3.13, "band_gap_with_spin_orbit_eV": null}, "ground_state": {"method": "r²SCAN", "program": "our DFT code", "energy_above_hull_meV_per_atom": 14, "band_gap_eV": 0.44, "band_gap_with_spin_orbit_eV": 0.27, "magnetic_order": "antiferromagnetic"}, "run_times": {"this_property": ["Our DFT code, HSE06 single point with band energies, 2 runs (17 atoms, 36 k-points, spin-polarised): 4.2 min (bands at 5 k-points) and 15 min (bands at 7 k-points) on 16 vCPUs (Intel Xeon).", "Our DFT code, PBEsol+U single point, 2 runs (17 atoms, 3×3×3 k-mesh, spin-polarised): 47 to 48 s each on 4 vCPUs (Intel Xeon).", "Our DFT code, PBEsol+U search for the lowest filling of the orbitals (17 atoms, 3×3×3 k-mesh, spin-polarised, light settings): 3.4 min on 4 vCPUs (Intel Xeon).", "Together these used 5.5 vCPU-hours."]}}